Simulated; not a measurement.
{"formula": "NiPdV2O8", "space_group": "P-3m1", "property": "magnetic ordering temperature, exchange couplings and magnons", "method": {"name": "r²SCAN+U (U = 2.4 eV on Ni and 1 eV on V) fit to collinear orders' energies, with a classical Monte Carlo", "program": "The DFT code and UppASD 6.0.2", "known_error": "On oxides and fluorides with a U it was mostly too low, and came within a quarter of the measured ordering temperature for 7 of 9 in our first test but only 1 of 11 in a second, where it gave 0.1 to 2 times the measured one, and it was far too high for a ferromagnetic iodide."}, "notes": ["These values belong to the calculated collinear order, which may well not be the real one, and another order would have others.", "The couplings are from the energies of collinear orders, with the relaxed crystal held. 6 runs were made, in cells of up to 24 atoms. The k-meshes have 36 points.", "The model leaves out anisotropy, which can hold a collinear order against a small gain.", "The Curie–Weiss temperature is much rougher than an ordering temperature, and can have the wrong sign where couplings compete.", "A coupling's neighbours are the number of such pairs that an atom of its first site has, on average.", "With the same couplings, quantum spins S would have mean-field and Curie–Weiss temperatures (S + 1)/S times as large as these classical ones.", "With a U the couplings and magnons may still be too strong. Classical spins order too low, which can hide that in the temperature.", "The remaining notes are on the crystal's structure and ground state.", "In our tests on oxides of divalent Mn or Ni, the gap in r²SCAN with a U was mostly too narrow, by up to 1.8 eV.", "r²SCAN+U can choose the wrong magnetic order, or give one to a crystal that really has none."], "caution": "Some of these results are doubtful; see the notes after them.", "values": {"curie_temperature_K": null, "mean_field_temperature_K": null, "curie_weiss_temperature_K": 0.4, "model_keeps_the_order": false, "magnon_bandwidth_meV": null, "mean_spins_with_what_they_induce_μB": {"Ni": 2.0}, "chief_couplings": [{"pair": "Ni–Ni", "distance_Å": 5.51, "neighbours": 2, "J_meV": -0.07}, {"pair": "Ni–Ni", "distance_Å": 5.58, "neighbours": 6, "J_meV": 0.05}, {"pair": "Ni–Ni", "distance_Å": 7.84, "neighbours": 12, "J_meV": 0.0}]}, "structure": {"cell": {"a": 5.577, "c": 5.512}, "sites": [["Ni", "1a", 0, 0, 0], ["Pd", "1b", 0, 0, 0.5], ["V", "2d", "1/3", "2/3", 0.1947], ["O", "2d", "1/3", "2/3", 0.9075], ["O", "6i", 0.154, 0.846, 0.2631]], "relaxed_in": "r²SCAN+U (U = 2.4 eV on Ni and 1 eV on V)", "starting_structure": "a calculated one from the Alexandria database"}, "ground_state": {"method": "r²SCAN+U", "program": "dft", "energy_above_hull_meV_per_atom": 133, "magnetic_order": "ferromagnetic", "kind_of_order_is_decided_in_this_method": false}, "notes_on_the_results": {"notes": ["They are fitted to E = −Σ J e·e over pairs of unit vectors, so a positive J favours parallel spins. There are 3 couplings, out to 7.8 Å, which take in those of longer bonds. They have as many terms as there are energies, so nothing tests the fit. One of the orders lies 0.19 meV per spin below the calculated order.", "All of one atom's couplings add up to: Ni +0.10 meV.", "Cooled in UppASD, the model ends in another collinear order, 0.19 meV per spin below this order. That gain is 78.7% of the cooled state's energy. In that state the Ni–Ni pairs at 5.51 Å that are parallel in this order have a mean cosine of −1.00, and the Ni–Ni pairs at 7.84 Å that are parallel in this order have a mean cosine of −1.00.", "In a classical Monte Carlo (UppASD) the cooled state orders at 1.5 K, against 1.9 K in mean field. Since that state isn't the collinear order that was calculated, neither of its temperatures is given as a value.", "The remaining notes are on the crystal's structure and ground state.", "The magnetic order is undecided, since the lowest states are too close to rank with confidence.", "The gap depends on the order: in r²SCAN+U and on the same k-points, another state, with opposed spins and no net moment, has a gap that is 0.08 eV wider."]}, "run_times": {"this_property": ["r²SCAN+U single point, 6 runs (24 atoms, 36 k-points, spin-polarised): 18 to 35 s each on 4 vCPUs (AMD EPYC), summing to 2.8 min.", "UppASD, classical Heisenberg Monte Carlo temperature scan with the model's ground state (1 spin and 10 couplings per cell, supercells of some thousands of spins): 21 s on 16 vCPUs (Intel Xeon).", "Together these used 17 vCPU-minutes."]}}